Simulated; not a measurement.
{"formula": "Sr2Au3Bi", "space_group": "Fmmm", "property": "Mössbauer parameters", "of": {"nucleus": "197Au"}, "method": {"name": "r²SCAN", "program": "dft", "known_error": "Those of linear gold(I) were 11 to 38% too small, and those of square-planar gold(III) up to 1.9 mm/s off, most of all where the measured one is near zero."}, "notes": ["Spin–orbit coupling is left out, which can move the gradients at and beside Au and Bi. In our tests it moved some heavy elements' by next to nothing, and Bi's in Bi₂Se₃ by over half.", "The line was fitted to shifts from −1.47 to +2.45 mm/s, so one outside that range may be further off."], "values": {"sites": {"Au1": {"isomer_shift_mm_per_s": null, "quadrupole_splitting_mm_per_s": 3.16, "Vzz_1e21_V_per_m2": 29.4, "asymmetry": 0.28, "Vzz_axis": "along a"}, "Au2": {"isomer_shift_mm_per_s": null, "quadrupole_splitting_mm_per_s": 3.81, "Vzz_1e21_V_per_m2": 35.5, "asymmetry": 0.25, "Vzz_axis": "along a"}}}, "structure": {"cell": {"a": 8.225, "b": 9.676, "c": 16.743}, "sites": [["Sr", "8f", 0.25, 0.25, 0.25], ["Sr", "8g", 0.235, 0, 0], ["Au", "8i", 0, 0, 0.1652], ["Au", "16m", 0, 0.2436, 0.0818], ["Bi", "8i", 0, 0, 0.3365]], "relaxed_in": "r²SCAN", "starting_structure": "a calculated one from the Alexandria database"}, "ground_state": {"method": "r²SCAN", "program": "dft", "energy_above_hull_meV_per_atom": 34, "magnetic_order": "none"}, "notes_on_the_results": {"notes": ["The parameters are for atoms at rest. Velocities are for the γ ray of 77.3 keV. The splitting has the sign of eQVzz, for the ground level's tabulated quadrupole moment Q of +547 mb (Stone, IAEA, INDC(NDS)-0833, 2021). A site's number counts its element's sites in the structure's order.", "At Au1 the isomer shift comes out as +4.25 mm/s.", "At Au2 the isomer shift comes out as +4.42 mm/s.", "By Löwdin's projections in the DFT code, Au1's d orbitals hold 9.73 electrons, and dxy + dx²−y² − (dxz + dyz)/2 − dz² is −0.04, with z along the axis of Vzz; Au2's d orbitals hold 9.73 electrons, and dxy + dx²−y² − (dxz + dyz)/2 − dz² is −0.03, with z along the axis of Vzz. These counts move charge from anions to cations, so they compare only between sites with like neighbours, and to about 0.03 electron. A positive imbalance makes Vzz more positive, but uneven p orbitals, which aren't counted, often outweigh it.", "The isomer shift is against a source in Pt, from the density at the nucleus by a straight line that is fitted to the measured shifts of 12 sites. It misses those by nearly a fifth of their range, so the shift isn't given as a value."]}, "run_times": {"this_property": ["r²SCAN single point with electric field gradients (12 atoms, 600 k-points): 74 s on 4 vCPUs (Intel Xeon).", "r²SCAN single point with electric field gradients on a coarser k-mesh as a check (12 atoms, 252 k-points): 38 s on 4 vCPUs (Intel Xeon).", "r²SCAN single point (12 atoms, 252 k-points): 65 s on 4 vCPUs (AMD EPYC).", "Together these used 12 vCPU-minutes."]}}